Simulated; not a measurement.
{"formula": "K2In3GaBr6", "space_group": "C2/m", "property": "refractive index and optical absorption", "method": {"name": "r²SCAN+rVV10 by independent particles, moved to HSE06's gap, without excitons, local fields, phonons or spin–orbit coupling", "program": "dft", "known_error": "In our tests on 54 crystals with direct gaps over 1.2 eV, it missed the refractive index measured below the gap by 3% on average, while Abbe numbers were about a quarter too high, and absorption near the edge was often only half the measured."}, "notes": ["The onsets share the error of HSE06's gap. In our tests on 31 oxides and halides of Zn, Cd, Ga, In, Ge, Sn or Sb, HSE06's gap was nearly always narrower than the measured one, by 0.55 eV on average.", "Coordinates of k are in the reciprocal axes of the conventional cell.", "The remaining notes are on the crystal's structure and ground state.", "The gap of a halide in r²SCAN+rVV10 is typically 25 to 35% too narrow, by our tests."], "structure": {"cell": {"a": 20.137, "b": 4.572, "c": 9.242, "beta": 104.54}, "sites": [["K", "4i", 0.3361, 0, 0.165], ["In", "2a", 0, 0, 0], ["In", "4i", 0.3314, 0, 0.6583], ["Ga", "2c", 0, 0, 0.5], ["Br", "4i", 0.158, 0, 0.5876], ["Br", "4i", 0.1682, 0, 0.0851], ["Br", "4i", 0.4975, 0, 0.7384]], "relaxed_in": "r²SCAN+rVV10", "starting_structure": "a calculated one from the Alexandria database"}, "values": {"refractive_index_at_long_wavelengths": 2.12, "electronic_permittivity": 4.5, "refractive_index_at_589_nm": 2.28, "refractive_index_at_589_nm_by_polarisation": {"at 49° from a": 2.27, "along b": 2.27, "at 34° from c": 2.28}, "birefringence_at_long_wavelengths": 0.019, "birefringence_at_589_nm": 0.017, "abbe_number": null, "onset_of_direct_absorption_at_1_per_μm_eV": 2.65, "onset_above_band_gap_eV": 0.03, "onset_of_direct_absorption_at_10_per_μm_eV": 3.43, "direct_absorption_at_589_nm_per_μm": 0, "efficiency_of_an_ideal_solar_cell_0.5_μm_thick_by_direct_absorption_percent": 9.4}, "ground_state": {"method": "r²SCAN+rVV10", "program": "dft", "energy_above_hull_meV_per_atom": 92, "magnetic_order": "none"}, "notes_on_the_results": {"notes": ["Every transition is moved up by 0.45 eV, which makes the least direct gap 2.65 eV, as in HSE06. The band gap in HSE06 is 2.62 eV, and without phonons nothing is absorbed between the two.", "The transition across r²SCAN+rVV10's least direct gap, at the zone-boundary point k = (1, 0, 0), is allowed: its Kane energy 2|p|²/m is 1.40 eV, as a mean over polarisations.", "Some polarisation reaches 1 per μm at 2.65 eV, and at 3.00 eV all of them do, a spread of 0.35 eV. The first polarisation lies along b and the last nearly perpendicular to the bc plane, 90° apart.", "Up to 10 eV, the mean ε₂, smoothed by 0.1 eV, has peaks of 8.4 at 5.7 eV and 5.1 at 7.4 eV.", "The mean index rises by 0.1789 from 656 to 486 nm, for an Abbe number of 7.1, which doesn't count, since the crystal absorbs at or near those wavelengths.", "Sunlight (AM1.5G) offers 4.8 mA/cm² above the band gap of 2.62 eV, of which a film 500 nm thick on a mirror, with no reflection at its front, absorbs 4.4. With only the radiative loss of a perfect absorber with that gap, a film's efficiency would be 9.4%."]}, "run_times": {"this_property": ["HSE06 single point with band energies (12 atoms, 30 k-points, bands at 7 k-points): 29 s on 16 vCPUs (Intel Xeon).", "r²SCAN+rVV10 single point with independent-particle optics (12 atoms, 36 k-points, 127 bands, k·p interpolation between the k-points): 78 s on 4 vCPUs (Intel Xeon).", "r²SCAN+rVV10 single point with independent-particle optics (12 atoms, 36 k-points, 1 k-point for the optics, 25 empty bands): 52 s on 4 vCPUs (Intel Xeon).", "Together these used 16 vCPU-minutes."]}}